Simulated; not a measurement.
{"formula": "Pb2MnSnBr8", "space_group": "P2/m", "property": "relaxed structure and formation energy", "method": {"name": "r²SCAN+U+rVV10 (U = 1.7 eV on Mn)", "program": "dft", "known_error": "On oxides and halides with a U in our tests, it missed measured formation enthalpies by 0.03 eV per atom and volumes by 2% on average. Its competing phases and elements may have used any of our builds. Put on one zero, their energies agreed within 0.13 meV per atom in nine of ten, but about one magnetic run in fifty ended in another state."}, "notes": ["A learned potential took the relaxation's first steps, and DFT finished it. No distortion of lower symmetry was looked for, except any that an order of spins or orbitals brings, so the crystal may be unstable against one.", "The values with spin–orbit coupling rest on a further run, with no atom moved and the spins started along c. All the others leave it out. In our tests on four compounds of Pb, formation energies lay 0.12 eV per atom below measured enthalpies on average without the coupling, and 0.03 below with it.", "The hull is built from a list of measured and predicted phases of these elements, in the same method. Most of those were relaxed by a learned potential and then loosely by DFT, which in a few left the potential's cell as it was.", "The energies of the metals with a U, and of O₂, F₂ and Cl₂, each have a shift that is fitted to measured formation enthalpies.", "A label such as Br1 counts that element's sites, in the structure's order.", "Our list of phases has no other structure of this formula, so none was compared.", "Its gap is called direct or indirect in the zone of the magnetic cell, which is twice as large as the crystal's primitive cell and folds its bands.", "In our tests on five chlorides and bromides, the gap in r²SCAN with a U was up to 1.5 eV too narrow.", "With spin–orbit coupling a gap in r²SCAN+U+rVV10 is usually too narrow, so it needn't be nearer the real one than the gap without.", "r²SCAN+U+rVV10 can choose the wrong magnetic order, or give one to a crystal that really has none."], "structure": {"cell": {"a": 6.593, "b": 8.618, "c": 6.978, "beta": 90.33}, "sites": [["Pb", "2i", 0, 0.2392, 0], ["Mn", "1g", 0.5, 0, 0.5], ["Sn", "1h", 0.5, 0.5, 0.5], ["Br", "2m", 0.2775, 0, 0.8265], ["Br", "2n", 0.2549, 0.5, 0.8504], ["Br", "4o", 0.2614, 0.2284, 0.3592]], "relaxed_in": "r²SCAN+U+rVV10 (U = 1.7 eV on Mn)", "before_relaxation": {"source": "a calculated one from the Alexandria database", "space_group": "P2/m", "cell": {"a": 6.716, "b": 8.773, "c": 7.082, "beta": 90.53}, "sites": [["Pb", "2i", 0, 0.2384, 0], ["Mn", "1g", 0.5, 0, 0.5], ["Sn", "1h", 0.5, 0.5, 0.5], ["Br", "2m", 0.2646, 0, 0.8165], ["Br", "2n", 0.2431, 0.5, 0.841], ["Br", "4o", 0.2759, 0.2252, 0.3512]]}}, "values": {"formation_energy_eV_per_atom": -0.994, "energy_above_hull_meV_per_atom": 56, "band_gap_eV": 2.64, "gap_is_direct": false, "least_direct_gap_eV": 2.72, "density_g_per_cm3": 5.14, "volume_Å3_per_atom": 33.04, "magnetic_order": "antiferromagnetic", "kind_of_order_is_decided_in_this_method": true, "net_moment_μB_per_formula_unit": 0.0, "formation_energy_with_spin_orbit_eV_per_atom": -0.943, "band_gap_with_spin_orbit_eV": 2.23, "dimensions_of_bonding": 3, "is_polar": false, "nearest_neighbours_Å": {"Mn–Br": 2.7, "Sn–Br": 2.94, "Pb–Br": 3.0}, "neighbours": {"Pb": "6 Br (2 at 3.00, 2 at 3.01 and 2 at 3.04 Å) [PbBr₆ octahedron, angles 83 to 94°]", "Mn": "6 Br (4 at 2.70 and 2 at 2.72 Å) [MnBr₆ octahedron, angles 86 to 94°]", "Sn": "6 Br (2 at 2.94 and 4 at 2.98 Å) [SnBr₆ octahedron, angles 77 to 103°]", "Br1": "1 Mn at 2.72 Å and 2 Pb at 3.01 Å", "Br2": "1 Sn at 2.94 Å and 2 Pb at 3.00 Å", "Br3": "1 Mn at 2.70 Å, 1 Sn at 2.98 Å and 1 Pb at 3.04 Å"}, "lowest_mixture_of_other_formulas": [{"formula": "PbBr2", "space_group": "Pnma", "share_of_atoms": 0.5, "formation_energy_eV_per_atom": -1.055, "structure_is_from": "the Materials Project"}, {"formula": "MnBr2", "space_group": "P-3m1", "share_of_atoms": 0.25, "formation_energy_eV_per_atom": -1.259, "structure_is_from": "the Materials Project"}, {"formula": "SnBr2", "space_group": "Pnma", "share_of_atoms": 0.25, "formation_energy_eV_per_atom": -0.832, "structure_is_from": "the Materials Project"}], "energy_above_that_mixture_meV_per_atom": 56}, "notes_on_the_results": {"notes": ["Through its 6 Br, Pb shares edges with 2 Pb, and corners with 4 Mn and 4 Sn. Through its 6 Br, Mn shares edges with 2 Sn, and corners with 8 Pb. Through its 6 Br, Sn shares edges with 2 Mn, and corners with 8 Pb.", "The formation energy is relative to fcc Pb, Mn's fitted energy, grey Sn and solid Br₂.", "Occupations of the d shells' natural orbitals, out of 1 for each spin, with U = 1.7 eV on Mn: Mn, majority 1.00 × 3, 0.99 × 2 and minority 0.10, 0.09, 0.03, 0.02 × 2."]}, "run_times": {"relaxation_and_ground_state": ["The learned potential PET-OMat, first guess at the structure, which DFT may not use (12 atoms): 7 s on 4 vCPUs (Intel Xeon).", "r²SCAN+U+rVV10 single point, 4 runs (12 atoms, spin-polarised): from 16 s (24 k-points) to 21 s (32 k-points, light settings) on 4 vCPUs (Intel Xeon), summing to 71 s.", "r²SCAN+U+rVV10 single point, 10 runs (spin-polarised): from 4 s (24 atoms, 12 k-points, light settings) to 38 s (24 atoms, 54 k-points) on 16 vCPUs, summing to 99 s.", "r²SCAN+U+rVV10 relaxation (12 atoms, 24 k-points, spin-polarised, 5 steps): 13 s on 16 vCPUs (Intel Xeon).", "r²SCAN+U+rVV10 single point with band energies, 4 runs (24 atoms, spin-polarised): from 14 s (8 k-points, bands at 13 k-points) to 72 s (54 k-points, bands at 54 k-points) on 16 vCPUs, summing to 2.4 min.", "r²SCAN+U+rVV10+SOC single point with band energies, 2 runs (24 atoms, 8 k-points): 46 s (bands at 13 k-points) and 70 s (with a search for the band edges over many further k-points) on 16 vCPUs (Intel Xeon).", "Together these used 1.7 vCPU-hours."]}}